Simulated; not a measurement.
{"formula": "Y3RhGa3Ge2", "space_group": "P-62m", "property": "optical response and colour of a metal", "method": {"name": "r²SCAN", "program": "dft", "known_error": "In our tests on 21 metals, its reflectance near 633 nm missed the measured one by 4 percentage points in the median, but by 19 to 28 in copper, TiN and AuAl₂, and in an earlier test by 38 in VN."}, "notes": ["The spectrum is that of independent particles, without local fields or spin–orbit coupling. The free electrons' damping isn't calculated, but taken as 0.1 eV. The transitions between bands are smeared by 0.1 eV, and their lifetimes, which would smooth peaks and dips, are left out.", "A reflectance is a flat surface's at normal incidence, and the colour is that of its mirror reflection in daylight. They and ε are means over polarisations. The film is free-standing and has that mean ε, and the sunlight is AM1.5G. The sphere is far smaller than the wavelength, and a value for a range is a mean over photon energy. The dip is the lowest clear local minimum from 390 to 750 nm, and its place is only rough.", "The lowest plasmon is taken as the first energy at which ε₁ rises through zero with an ε₂ under 2, or under 5 if that zero is sharp. The strongest peak of energy loss can lie far higher. Over 8 eV ε₁ often grazes zero, so the plasmon can be many eV wide, and another zero could have counted. Its energy hasn't been tested against measurement."], "structure": {"cell": {"a": 6.95, "c": 4.2}, "sites": [["Y", "3f", 0.4101, 0, 0], ["Rh", "1a", 0, 0, 0], ["Ga", "3g", 0.7688, 0, 0.5], ["Ge", "2d", "1/3", "2/3", 0.5]], "relaxed_in": "r²SCAN", "starting_structure": "a calculated one from the Alexandria database"}, "values": {"unscreened_plasma_energy_of_free_electrons_eV": 2.92, "least_unscreened_plasma_energy_over_polarisations_eV": 2.75, "polarisation_of_plasmon_and_onset": "along c", "lowest_plasmon_eV": 14.94, "interband_onset_eV": null, "reflectance_percent": {"450 nm": 54, "550 nm": 50, "633 nm": 53, "650 nm": 54}, "permittivity_at_633_nm": {"ε1": 8.6, "ε2": 22}, "dip_in_reflectance": {"wavelength_nm": 580, "reflectance_percent": 50}, "interband_ε2": {"0.5 eV": 13, "0.75 eV": 11, "1 eV": 8.5, "1.25 eV": 18, "1.5 eV": 23, "2 eV": 20, "3 eV": 19, "5 eV": 8.7}, "colour_CIELAB": {"L*": 77, "a*": 1, "b*": -3, "C*": 3}, "sunlight_absorbed_by_an_opaque_piece_percent": 49, "daylight_through_a_10_nm_film_percent": 20, "width_of_hyperbolic_range_eV": 0.0, "absorption_of_a_small_sphere_in_water_um2_per_um3": {"400 to 700 nm": 10, "700 to 1350 nm": 2.7}, "mean_interband_ε2_from_800_to_2500_nm": 15}, "ground_state": {"method": "r²SCAN", "program": "dft", "energy_above_hull_meV_per_atom": 0, "magnetic_order": "none"}, "notes_on_the_results": {"notes": ["The free electrons' plasma energy is 2.92 eV (2.7 across c and 3.2 along c). The plasmon is given for light polarised along c, where the crystal conducts best. That polarisation's ε₁ first rises through zero at 0.69 eV, but with an ε₂ of 7.1 that is too damped to count as a plasmon. The lowest zero that is sharp, or has little loss, is the plasmon at 14.94 eV.", "Up to 8 eV, the mean ε₂ of the transitions between bands has local peaks of 26 at 1.8 eV and 28 at 2.6 eV. For light polarised along c, the ε₂ of the transitions between bands is already over 1 at 0.3 eV, the lowest energy that is looked at, so no onset is given. A clear window, in which it stays under 1 just above the plasmon, is looked for only where the plasmon lies under 5 eV.", "At 633 nm, by axis, ε is 14 + 22i across c and −2.0 + 22i along c. Depending on the polarisation, it reflects 51% across c and 57% along c, a contrast of 6 points.", "The absorption of a small sphere of it in water has no strong, clear peak between 0.5 and 5 eV, but rises to 55 μm² per μm³ by 5 eV. The sphere's plasmon needs ε₁ near −3.5 and a small ε₂.", "From 3.32 eV to 3.85 eV, ε₁ is negative for one polarisation and positive for another, and that is the widest of several such stretches. But to count as hyperbolic it has to be larger in size than ε₂ in both, and no such range is 0.05 eV wide. Within that stretch it comes nearest at 3.76 eV, where ε is −3.3 + 18i across c and 3.3 + 18i along c."]}, "run_times": {"this_property": ["r²SCAN single point with independent-particle optics (9 atoms, 490 k-points, 131 bands, k·p interpolation between the k-points): 2.3 min on 4 vCPUs (Intel Xeon)."]}}